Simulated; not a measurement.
{"formula": "C7H11N3O3", "space_group": "P-1", "property": "Bader charges", "method": {"name": "r²SCAN+rVV10, with Bader's analysis of the density", "program": "our DFT code", "known_error": "In our tests on over 100 crystals, our DFT code's and VASP's mean charges of an element differed by 0.01 e in the median, and by about 0.3 e at most, in perchlorates, where our DFT code's match a calculation with all the electrons."}, "notes": ["Sites are numbered by element in the order of the structure's list, and are given only where an element's atoms differ by 0.05 e or more.", "A Bader charge is not an oxidation state: in a salt it's usually smaller, and in an alloy it also counts how the atoms share the space.", "Our own script averages the atoms' charges, and gives any maximum of the density on a bond between two like atoms of a non-metal or metalloid to those atoms.", "The remaining notes are on the crystal's structure and ground state.", "In a crystal of molecules, the gap in r²SCAN+rVV10 was typically 35 to 45% narrower than by G₀W₀ in our tests."], "structure": {"cell": {"a": 6.329, "b": 6.484, "c": 11.215, "alpha": 83.12, "beta": 78.59, "gamma": 67.88}, "sites": [["C", "2i", 0.0268, 0.2519, 0.1311], ["C", "2i", 0.1786, 0.0133, 0.6307], ["C", "2i", 0.2288, 0.7109, 0.8199], ["C", "2i", 0.2523, 0.7992, 0.6898], ["C", "2i", 0.2615, 0.9811, 0.5037], ["C", "2i", 0.3223, 0.8278, 0.8966], ["C", "2i", 0.3699, 0.4603, 0.8271], ["H", "2i", 0.0426, 0.3058, 0.0348], ["H", "2i", 0.0855, 0.351, 0.1796], ["H", "2i", 0.137, 0.0771, 0.1396], ["H", "2i", 0.1508, 0.2785, 0.4445], ["H", "2i", 0.2275, 1.0068, 0.8957], ["H", "2i", 0.3099, 0.3662, 0.7758], ["H", "2i", 0.3029, 0.7616, 0.9907], ["H", "2i", 0.3492, 0.3998, 0.9221], ["H", "2i", 0.4479, 0.4952, 0.6046], ["H", "2i", 0.4458, 0.5758, 0.2048], ["H", "2i", 0.5053, 0.7962, 0.8631], ["O", "2i", 0.0178, 0.3855, 0.6039], ["O", "2i", 0.0408, 0.7621, 0.2139], ["O", "2i", 0.2358, 0.1309, 0.4115], ["N", "2i", 0.0452, 0.2198, 0.6777], ["N", "2i", 0.3656, 0.665, 0.5992], ["N", "2i", 0.3746, 0.7675, 0.485]], "relaxed_in": "r²SCAN+rVV10", "starting_structure": "a measured one from the Crystallography Open Database"}, "values": {"mean_charges_e": {"C": 0.33, "H": 0.13, "O": -0.76, "N": -0.49}, "charges_of_unlike_sites_e": {"C1": -0.03, "C2": 0.41, "C3": 0.13, "C4": 0.58, "C5": 1.3, "C6": -0.03, "C7": -0.04, "H1": 0.01, "H2": 0.03, "H3": 0.04, "H4": 0.65, "H5": 0.04, "H6": 0.01, "H7": 0.02, "H8": 0.02, "H9": 0.53, "H10": 0.04, "H11": 0.02, "O1": -0.56, "O2": -0.51, "O3": -1.21, "N1": 0.23, "N2": -0.9, "N3": -0.79}, "mean_basin_volumes_Å3": {"C": 8.2, "H": 5.8, "O": 15.9, "N": 11.5}}, "ground_state": {"method": "r²SCAN+rVV10", "program": "our DFT code", "energy_above_hull_meV_per_atom": 325, "magnetic_order": "none"}, "notes_on_the_results": {"notes": ["The basins leave out 2% of the cell, where the density is under 0.001 electrons per bohr³.", "The remaining notes are on the crystal's structure and ground state.", "Its volume ends 5% smaller than in the measured structure from which it began. The calculation leaves out thermal and zero-point expansion."]}, "run_times": {"this_property": ["Our DFT code, r²SCAN+rVV10 single point with Bader charges (48 atoms, 108 k-points): 29 s on 16 vCPUs (Intel Xeon)."]}}